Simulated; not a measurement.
{"formula": "Rb2NaCo(CN)6", "space_group": "P2_1/c", "property": "orbital make-up of the electronic states", "method": {"name": "r²SCAN, with Löwdin's projections of the states", "program": "our DFT code", "known_error": "In our tests on 61 crystals, our DFT code and VASP agreed within 0.05 eV on a centre and 1 point on a share nine times in ten, but another choice of orbitals often changes a share by 10 to 60% of itself, and typically moves a centre by 0.1 eV, or by 0.3 for an early metal's d and 0.7 for a metal's p."}, "notes": ["Our DFT code projects the states on free atoms' orbitals, made orthogonal by Löwdin's method, and our own script averages over energy, so counts and shares are approximate.", "A shell's centre is the mean energy of the middle 80% of its filled states, over all its element's atoms, and its marks are the means around their 10% and 90% points. Its count includes its share of the bonds, so a formally empty shell has one too.", "What a shell has below the lowest energy that is counted, as in the 2s bands of N, O and F, is left out, so its count can be short.", "Energies are from the valence-band top, and states are counted down to −12 eV, or −17 for Rb 4p. A shell may have gaps between its marks, so its centre is a mean and needn't be a level. Weight in a distant band can pull a mark far out, and the centre too.", "The shares of the highest filled and the lowest empty state are means over any states that are degenerate with them. Those within 0.3 eV can differ, since a flatter band nearby can outweigh that state.", "These states are calculated without spin–orbit coupling, which would split Rb 4p.", "The remaining notes are on the crystal's structure and ground state.", "The gap in r²SCAN is typically 20 to 30% too narrow, by our tests.", "r²SCAN puts the magnetic metals Cr, Fe and Co too low in energy beside many of their compounds, so this crystal's energy above the hull may be too high."], "caution": "Some of these results are doubtful; see the notes after them.", "values": {"filled_shells": {"Rb 4p": {"electrons_per_atom": 6.0, "centre_eV": -8.51, "lower_mark_eV": -8.6, "upper_mark_eV": -8.5}, "Co 3d": {"electrons_per_atom": 7.6, "centre_eV": -1.53, "lower_mark_eV": -4.9, "upper_mark_eV": -0.1}, "C 2p": {"electrons_per_atom": 2.5, "centre_eV": -2.73, "lower_mark_eV": -5.8, "upper_mark_eV": -1.1}, "N 2p": {"electrons_per_atom": 3.7, "centre_eV": -1.92, "lower_mark_eV": -3.7, "upper_mark_eV": -0.7}}, "shares_within_0.3_eV_of_the_valence_band_top_percent": {"Co 3d": 69, "N 2p": 27, "C 2p": 3, "the rest": 1}, "shares_within_0.3_eV_of_the_conduction_band_bottom_percent": {"Co 3d": 44, "C 2p": 12, "N 2p": 4, "the rest": 40}, "shares_of_the_highest_filled_state_percent": {"Co 3d": 68, "N 2p": 28, "C 2p": 4, "the rest": 1}, "shares_of_the_lowest_empty_state_percent": {"Co 3d": 45, "C 2p": 12, "N 2p": 3, "the rest": 41}}, "structure": {"cell": {"a": 7.199, "b": 7.654, "c": 12.594, "beta": 124.1}, "sites": [["Rb", "4e", 0.2237, 0.0731, 0.7484], ["Na", "2a", 0, 0, 0], ["Co", "2d", 0.5, 0, 0.5], ["C", "4e", 0.2563, 0.1349, 0.4676], ["C", "4e", 0.3279, 0.7033, 0.9608], ["C", "4e", 0.4, 0.0192, 0.3277], ["N", "4e", 0.1035, 0.2186, 0.4454], ["N", "4e", 0.2181, 0.6721, 0.4353], ["N", "4e", 0.3366, 0.0343, 0.2205]], "relaxed_in": "r²SCAN", "starting_structure": "a calculated one from the Materials Project"}, "ground_state": {"method": "r²SCAN", "program": "our DFT code", "energy_above_hull_meV_per_atom": 46, "magnetic_order": "none"}, "notes_on_the_results": {"notes": ["The highest energy at which Rb 4p holds most of the states is −8.45 eV, and the next band begins 0.55 eV above that.", "The rest of the states lies in shells that aren't named, such as most elements' outer s, or in no orbital, as between the atoms. At the conduction-band bottom it is so large that the named shells are a poor description. Most metals' empty p shells aren't projected on, so their neighbours' counts and shares take in part of that weight."]}, "run_times": {"this_property": ["Our DFT code, r²SCAN single point with density of states (32 atoms, 48 k-points, 384-point k-mesh for the density of states): 85 s on 16 vCPUs (AMD EPYC)."]}}